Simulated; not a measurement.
{"formula": "Sr2In2O5", "space_group": "C2/m", "property": "point defect", "of": {"defect": "Cl on O's site", "site": ["O", "2a", 0, 0, 0]}, "method": {"name": "HSE06 supercell at one k-point, with the atoms held where r²SCAN left them after a search in PBEsol, and corrected for its size", "program": "VASP 6.6.1, with our DFT code for the band gap and the permittivities, and pydefect 0.10.1 for the correction"}, "notes": ["Charges from +1 to −1 were calculated, in a supercell of 72 atoms whose images lie 10.6 Å apart. There, at one mean-value k-point, away from Γ, VASP relaxed twelve defect structures with PBEsol, and then, with r²SCAN, the best at each charge that the defect held. A relaxation stops, often at its first step in the second functional, once it is predicted to gain under 4 meV more in the first or 8 meV in the second, and that gain is counted. One that runs out of steps may have up to 50 meV left. The size correction (after Kumagai and Oba) uses a static permittivity of 10.8 to 18.6 by axis. Of three sites it is on the one that is lowest at a charge of +1, by 0.22 and 0.35 eV in PBEsol. Its other charges were started only there, and on another site its levels may differ.", "Only the nearest neighbours are listed, so longer bonds may be left out.", "The remaining notes are on the crystal's structure and ground state.", "The gap of an oxide of Zn, Cd, In or tetravalent Sn in r²SCAN is often half the real one."], "caution": "Some of these results are doubtful; see the notes after them.", "structure": {"cell": {"a": 11.621, "b": 4.124, "c": 6.694, "beta": 123.84}, "sites": [["Sr", "4i", 0.3756, 0, 0.7252], ["In", "4i", 0.1117, 0, 0.8079], ["O", "2a", 0, 0, 0], ["O", "4i", 0.122, 0, 0.4998], ["O", "4i", 0.3497, 0, 0.0836]], "relaxed_in": "r²SCAN", "starting_structure": "a calculated one from the Alexandria database"}, "values": {"host_band_gap_eV": 3.03, "stable_charges": [1, 0], "transition_levels": [{"charges": "+1/0", "above_valence_band_eV": 3.01, "below_conduction_band_eV": 0.02, "kind": "shallow donor"}]}, "ground_state": {"method": "r²SCAN", "program": "our DFT code", "energy_above_hull_meV_per_atom": 87, "magnetic_order": "none"}, "notes_on_the_results": {"notes": ["VASP then ran HSE06 on two of the defect's structures and on the perfect cell, with the atoms held. Those are the states that were stable in r²SCAN or might become so, and the hybrid hasn't tested any other charge. The valence-band top is the perfect cell's highest level, moved by r²SCAN's step from its k-point to the true top, and the gap of 3.0 eV is HSE06's by our DFT code.", "As the Fermi level rises through the gap, the defect's charge goes from +1 to 0. (+1/0) is shallow: no deeper state of its electron was found, and a hydrogen-like model with a calculated band mass of 0.3 free-electron masses binds it by roughly 0.022 eV. No negative state was found to be stable in the gap.", "Counting from the valence-band top, the study from r²SCAN's energies, in the same gap, has (+1/0) shallow, about 0.022 eV from the conduction-band bottom by a hydrogen-like model.", "At a charge of +1, it has 2 In at 2.55 Å, 4 Sr at 2.78 Å and 6 O at 2.82 to 2.93 Å, where O had 2 In at 2.28 Å, 4 Sr at 2.60 Å and 6 O at 2.81 to 2.95 Å.", "In HSE06 some of the charge is in a band at a charge of 0, so that state is left out.", "At a charge of −1 the extra electrons spread widely from each of the search's usual starting structures that settled in PBEsol, whose conduction band lies too low. So four distorted starting structures were relaxed again at a k-point where that band lies 0.81 eV higher. None gave a settled structure with those electrons localised in the gap. A DX centre isn't ruled out.", "These further numbers aren't settled. A state at a charge of 0 isn't counted, since some of the charge is in a band. If it is counted, then by HSE06's own states, at +1 and 0, (+1/0) lies 0.47 eV inside the conduction band. The energy of so spread an electron depends on the cell. At its one k-point, the perfect crystal's lowest empty level lies 0.76 eV above the conduction-band bottom, and the electron gains up to 0.12 eV by exchange with itself.", "A shallow level's depth isn't the hybrid's own, since the model takes its mass and permittivity from the study in r²SCAN. HSE06 often makes so wide a gap too narrow, by a few tenths of an eV or, in the widest, by over 2 eV, so levels may lie further from one edge or both than is given, and one just inside the true gap may be missed.", "The remaining notes are on the crystal's structure and ground state.", "Another structure of this formula, a measured one (COD 2002271) in space group Ima2, lies 41 meV per atom below the crystal."], "on_the_method": {"known_error": "Twenty donors' levels were 0.13 eV from measured ones on average, but the eight deeper than 0.1 eV were 0.3 off and the worst 1.2."}}, "run_times": {"this_property": ["Our DFT code, r²SCAN single point (9 atoms, 72 k-points): 4 s on 4 vCPUs (AMD EPYC).", "Our DFT code, HSE06 single point with band energies (9 atoms, 72 k-points, bands at 3 k-points): 80 s on 16 vCPUs (Intel Xeon).", "Our DFT code, r²SCAN single point with band energies (9 atoms, 135 k-points, bands at 4 k-points): 4 s on 4 vCPUs (AMD EPYC).", "Our DFT code, r²SCAN DFPT Γ-point phonons, permittivity and Born charges with their ground state (9 atoms, 120 k-points, further k-points of its own for the field's response): 32 s on 16 vCPUs (AMD EPYC).", "pydefect, finite-size charge corrections, 13 runs: 2 to 3 s each on 4 vCPUs (AMD EPYC), summing to 30 s.", "Its runs, timed or not, include those on the perfect crystal, and the semilocal search for the defect's structures."]}}